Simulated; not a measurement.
{"formula": "FrAmTe2", "space_group": "R-3m", "property": "orbital make-up of the electronic states", "method": {"name": "r²SCAN+rVV10, with Löwdin's projections of the states", "program": "our DFT code", "known_error": "In our tests on 61 crystals, our DFT code and VASP agreed within 0.05 eV on a centre and 1 point on a share nine times in ten, but another choice of orbitals often changes a share by 10 to 60% of itself, and typically moves a centre by 0.1 eV, or by 0.3 for an early metal's d and 0.7 for a metal's p."}, "notes": ["Our DFT code projects the states on free atoms' orbitals, made orthogonal by Löwdin's method, and our own script averages over energy, so counts and shares are approximate.", "A shell's centre is the mean energy of the middle 80% of its filled states, over all its element's atoms, and its marks are the means around their 10% and 90% points. Its count includes its share of the bonds, so a formally empty shell has one too.", "Energies are from the Fermi level, and states are counted down to −12 eV, or −17 for Am 6d, Te 5s and Te 5p. A shell may have gaps between its marks, so its centre is a mean and needn't be a level. Weight in a distant band can pull a mark far out, and the centre too.", "In reality the 5f states of Am are much changed by spin–orbit coupling and by correlation, which are left out, so their figures are only a rough guide.", "Densities of states are of both spins, and are converged to about 5%, except beside narrow peaks and in dips. Those at the Fermi level are averaged over about 0.1 eV, so beside a steep edge they take in its tail.", "The empty d shell of Fr isn't projected on, though those of Ca, Sr and Ba are. So the other atoms' figures take in part of that weight, and can read up to about a fifth higher than they would beside one of those three.", "The rest of the states lies in shells that aren't named, such as most elements' outer s, or in no orbital, as between the atoms. Most metals' empty p shells aren't projected on, so their neighbours' counts and shares take in part of that weight.", "The d shell of Am is wide enough to take in part of the neighbours' states, so its weight in the filled states and at the Fermi level can be too high.", "These states are calculated without spin–orbit coupling, which would split Te 5p.", "The remaining notes are on the crystal's structure and ground state.", "Nearly all the compounds of Am and Fr from which the hull is built are copies of like elements' compounds, so a missing competing phase is likelier than usual.", "A partly filled 5f shell has several states in r²SCAN, and a calculation can end in one that is up to 0.1 eV per atom above the lowest, with another gap and another ranking of the magnetic orders. In our tests, r²SCAN's volumes for metals with moments on americium ran from 4 to 15% too large. In our tests against measurement, r²SCAN bound trivalent americium too weakly, by about 0.8 eV for each Am atom, and tetravalent by 0.4. So it can make americium divalent where it really isn't.", "The ground state's moments on americium are the spins alone, without the orbital moments that spin–orbit coupling brings. In trivalent americium, the usual kind, the orbital moment cancels the spin, so americium may really have no moment.", "DFT can miss strong correlation in the 5f bands of americium, so the real states at the Fermi level may be quite different.", "r²SCAN+rVV10 can give a metal moments that are too large, or that the real one lacks, and can choose the wrong order."], "caution": "The crystal's structure or ground state is in some doubt; see the notes after the results.", "structure": {"cell": {"a": 4.652, "c": 26.778}, "sites": [["Fr", "3a", 0, 0, 0], ["Am", "3b", 0, 0, 0.5], ["Te", "6c", 0, 0, 0.2289]], "relaxed_in": "r²SCAN+rVV10", "starting_structure": "a guess, made by putting other elements into another crystal's structure, with its cell estimated from like compounds, by learned potentials and a fit to DFT's volumes"}, "values": {"filled_shells": {"Am 6d": {"electrons_per_atom": 1.9, "centre_eV": null, "lower_mark_eV": null, "upper_mark_eV": -1.2}, "Am 5f": {"electrons_per_atom": 6.5, "centre_eV": -0.7, "lower_mark_eV": -1.4, "upper_mark_eV": -0.3}, "Te 5s": {"electrons_per_atom": 1.7, "centre_eV": -10.25, "lower_mark_eV": -10.6, "upper_mark_eV": -9.3}, "Te 5p": {"electrons_per_atom": 4.6, "centre_eV": -1.7, "lower_mark_eV": -2.8, "upper_mark_eV": -0.8}}, "states_at_the_fermi_level_per_eV_per_atom": 0.76, "mean_states_per_eV_per_atom_in_ranges_from_the_fermi_level": {"−1.5 to 0 eV": 1.7, "−0.3 to 0 eV": 0.7, "0 to 0.3 eV": 0.54, "0 to 1.5 eV": 0.17}, "shares_at_the_fermi_level_percent": {"Am 5f": 63, "Te 5p": 30, "Am 6d": 3, "the rest": 3}, "states_at_the_fermi_level_per_eV_per_atom_of_its_element": {"Am 6d": 0.1, "Am 5f": 1.94, "Te 5s": 0.005, "Te 5p": 0.46}}, "ground_state": {"method": "r²SCAN+rVV10", "program": "our DFT code", "energy_above_hull_meV_per_atom": 14, "magnetic_order": "ferromagnetic", "kind_of_order_is_decided_in_this_method": false}, "notes_on_the_results": {"notes": ["Part of Am 6d lies far down, among the s bands, which pull its lower mark down to −10.3 eV, and can pull its centre too, which comes out at −3.29 eV, so neither is given as a value.", "Within 1.5 eV of the Fermi level the density of states, per eV and atom and averaged over about 0.1 eV, is highest (3.28) at −0.60 eV. It stays above half of that from −0.93 to −0.43 eV. Unaveraged, it is under 0.002, as in a gap or a very light band, from about +0.73 to +1.53 eV.", "The remaining notes are on the crystal's structure and ground state.", "The magnetic order is undecided, since the lowest states are too close to rank with confidence."]}, "run_times": {"this_property": ["Our DFT code, r²SCAN+rVV10 single point with density of states (4 atoms, 9×9×9 k-mesh, 17×17×17 k-mesh for the density of states, spin-polarised): 91 s on 16 vCPUs (Intel Xeon)."]}}